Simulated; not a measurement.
{"formula": "MnI2", "space_group": "P-3m1", "property": "relaxed structure and ground state", "method": {"name": "r²SCAN", "program": "dft", "spin_orbit_shift_from": {"band gap": "r²SCAN+SOC", "formation energy": "r²SCAN+SOC"}, "in_general": "The crystal is relaxed with density functional theory in a plane-wave PAW code, using r²SCAN, a meta-GGA functional, with spin. DFT starts from a learned potential's guess (PET-MAD or PET-OMat) where that lies near the starting structure, and from the starting structure too where the guess goes far. A few collinear magnetic orders are tried wherever a moment survives, and the relaxation keeps the starting symmetry unless such an order lowers it. All this is at 0 K, for perfectly ordered crystals, without zero-point energy, spin–orbit coupling, a Hubbard U or long-range dispersion forces."}, "structure": {"cell": {"a": 4.154, "c": 7.133}, "sites": [["Mn", "1a", 0, 0, 0], ["I", "2d", "1/3", "2/3", 0.2319]], "relaxed_in": "r²SCAN", "starting_structure": "a calculated one from the Materials Project", "before_relaxation": {"space_group": "P-3m1", "cell": {"a": 4.169, "c": 7.146}, "sites": [["Mn", "1a", 0, 0, 0], ["I", "2d", "1/3", "2/3", 0.2309]]}}, "values": {"volume_Å3_per_atom": 35.53, "density_g_per_cm3": 4.81, "formation_energy_eV_per_atom": -0.83, "cohesive_energy_eV_per_atom": 2.74, "band_gap_eV": 2.56, "least_direct_gap_eV": 2.6, "formation_energy_with_spin_orbit_eV_per_atom": -0.812, "band_gap_with_spin_orbit_eV": 2.44, "magnetic_order": "antiferromagnetic", "net_spin_moment_μB_per_formula_unit": 0.0, "largest_atomic_spin_moment_μB": 4.55}, "measured": ["Measured at an unlisted temperature: a = 4.160 Å and c = 6.820 Å (Wyckoff, Crystal Structures, volume 1, 1963; COD 9009110). The relaxed volume is 4.3% larger. Only the cell is compared, since that entry's coordinates are uncertain."], "notes_on_the_results": {"notes": ["Relaxed MnI₂: space group P-3m1, 3 atoms in the primitive cell, 35.53 Å³ per atom, 4.81 g/cm³", "Neighbours: Mn has 6 I at 2.91 Å [MnI₆ octahedron]. I has 3 Mn at 2.91 Å.", "The strongest bonds, judged by their lengths, form layers, and the shortest contact between those is I–I at 4.51 Å.", "Formation energy: −0.830 eV per atom, from antiferromagnetic δ-Mn (space group Im-3m, lower in r²SCAN than its usual form) and solid I₂ (space group Cmce).", "Magnetism: antiferromagnetic, with no net moment. Spins are opposed in 2/3 of the Mn–Mn pairs at 4.15 Å. The moments within atomic spheres, whose radii are about 0.4 of each atom's shortest bond and so grow with it, are Mn ±4.55 μB.", "This is the lowest state found from six collinear starts. On the structure relaxed from parallel spins, rougher runs with fewer k-points give the states these energies in meV per Mn, by the share of Mn–Mn pairs that are opposed: this order (2/3 at 4.16 Å, all at 7.14 Å and 1/3 at 7.20 Å), −2.2; 2/3 at 4.16 Å, none at 7.14 Å and 1/3 at 7.20 Å, −2.2; none at 4.16 Å, all at 7.14 Å and none at 7.20 Å, −1.3; 2/3 at 4.16 Å, none at 7.14 Å and 2/3 at 7.20 Å, −1.0; parallel, 0. With each relaxed and with the full k-points, this state lies 2.4 meV per Mn below parallel spins. The list leaves out further states, from −0.7 up.", "Band gap (r²SCAN): 2.56 eV, indirect. The least direct gap is 2.60 eV. That is in the zone of the magnetic cell, which is 4 times as large as the crystal's primitive cell and folds its bands.", "Band gap in r²SCAN, with spin–orbit coupling: 2.44 eV, against 2.56 eV without it.", "Spin moments in μB with the coupling (and without it, on the same k-mesh), given without their signs, and started from the ground state's own along c: Mn 4.55 (4.55). Orbital moments aren't counted.", "In r²SCAN the coupling raises the formation energy by 0.018 eV per atom, to −0.812."]}, "run_times": {"this_calculation": ["r²SCAN single point, 11 runs (spin-polarised): from 3 s (3 atoms, 75 k-points, light settings) to 12 s (12 atoms, 18 k-points) on 4 vCPUs, summing to 72 s.", "r²SCAN relaxation, 3 runs (3 atoms, spin-polarised): from 10 s (144 k-points, 7 steps) to 14 s (450 k-points, 3 steps) on 4 vCPUs, summing to 34 s.", "r²SCAN relaxation, 2 runs (spin-polarised): 8 s (6 atoms, 288 k-points, 6 steps) and 23 s (12 atoms, 144 k-points, 4 steps) on 16 vCPUs (Intel Xeon).", "r²SCAN single point with band energies, 3 runs (12 atoms, 144 k-points, spin-polarised): from 18 s (bands at 33 k-points) to 44 s (bands at 38 k-points) on 16 vCPUs (Intel Xeon), summing to 88 s.", "r²SCAN+SOC single point with band energies, 2 runs (12 atoms, 18 k-points): 2.6 min (bands at 12 k-points) and 18 min (with a search for the band edges over many further k-points) on 16 vCPUs (Intel Xeon).", "Together these used 6.2 vCPU-hours."]}}